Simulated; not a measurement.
{"formula": "Ti4SnSiC2", "space_group": "P-6m2", "property": "Bader charges", "method": {"name": "r²SCAN, with Bader's analysis of the density", "program": "our DFT code", "known_error": "In our tests on over 100 crystals, our DFT code's and VASP's mean charges of an element differed by 0.01 e in the median, and by about 0.3 e at most, in perchlorates, where our DFT code's match a calculation with all the electrons."}, "notes": ["A Bader charge is not an oxidation state: in a salt it's usually smaller, and in an alloy it also counts how the atoms share the space.", "Our own script averages the atoms' charges, and gives any maximum of the density on a bond between two like atoms of a non-metal or metalloid to those atoms.", "Electrons between the atoms, as in an electride, count as an atom's unless the density has a maximum there.", "The values leave out spin–orbit coupling."], "values": {"mean_charges_e": {"Ti": 1.52, "Sn": -0.87, "Si": -1.09, "C": -2.05}, "mean_basin_volumes_Å3": {"Ti": 9.5, "Sn": 25.2, "Si": 21.2, "C": 13.3}}, "structure": {"cell": {"a": 3.108, "c": 13.261}, "sites": [["Ti", "2g", 0, 0, 0.3491], ["Ti", "2h", "1/3", "2/3", 0.1764], ["Sn", "1a", 0, 0, 0], ["Si", "1d", "1/3", "2/3", 0.5], ["C", "2i", "2/3", "1/3", 0.261]], "relaxed_in": "r²SCAN", "starting_structure": "a calculated one from the Open Quantum Materials Database"}, "ground_state": {"method": "r²SCAN", "program": "our DFT code", "energy_above_hull_meV_per_atom": 48, "magnetic_order": "none"}, "run_times": {"this_property": ["Our DFT code, r²SCAN single point with Bader charges (8 atoms, 1,024 k-points): 25 s on 4 vCPUs (AMD EPYC)."]}}